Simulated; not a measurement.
{"formula": "Mg2Au", "space_group": "P-62m", "property": "electric field gradients and quadrupole couplings", "method": {"name": "r²SCAN", "program": "dft", "known_error": "These runs use's own PAW data, which differ from the ground state's."}, "notes": ["The gradients are for atoms at rest. Vzz is the tensor's principal value of largest size. A coupling is the size of eQVzz/h, for the isotope's tabulated quadrupole moment Q (Stone, IAEA, INDC(NDS)-0833, 2021). A site's number counts its element's sites in the structure's order.", "Spin–orbit coupling is left out, which can move the gradients at and beside Au. In our tests it moved some heavy elements' by next to nothing, and Bi's in Bi₂Se₃ by over half."], "caution": "Some of these results are doubtful; see the notes after them.", "values": {"sites": {"Mg1": {"Vzz_1e21_V_per_m2": -0.21, "asymmetry": 0.16, "isotope": "25Mg", "quadrupole_coupling_size_MHz": 0.99, "highest_NQR_line_MHz": 0.295}, "Mg2": {"Vzz_1e21_V_per_m2": -0.97, "asymmetry": 0.16, "isotope": "25Mg", "quadrupole_coupling_size_MHz": 4.68, "highest_NQR_line_MHz": 1.4}, "Au1": {"Vzz_1e21_V_per_m2": 5.33, "asymmetry": 0.0, "Vzz_axis": "along c", "isotope": "197Au", "quadrupole_coupling_size_MHz": 70.5, "highest_NQR_line_MHz": 35.2}, "Au2": {"Vzz_1e21_V_per_m2": 3.67, "asymmetry": 0.0, "Vzz_axis": "along c", "isotope": "197Au", "quadrupole_coupling_size_MHz": 48.6, "highest_NQR_line_MHz": 24.3}}}, "structure": {"cell": {"a": 7.178, "c": 3.949}, "sites": [["Mg", "3f", 0.4045, 0, 0], ["Mg", "3g", 0.7432, 0, 0.5], ["Au", "1a", 0, 0, 0], ["Au", "2d", "1/3", "2/3", 0.5]], "relaxed_in": "r²SCAN", "starting_structure": "a calculated one from the Alexandria database"}, "ground_state": {"method": "r²SCAN", "program": "dft", "energy_above_hull_meV_per_atom": 14, "magnetic_order": "none"}, "notes_on_the_results": {"notes": ["At Au1, a coarser mesh of k-points changes the gradient by 21%.", "At Au2, a coarser mesh of k-points changes the gradient by 10%.", "By Löwdin's projections in the DFT code, Au1's d orbitals hold 9.84 electrons, and dxy + dx²−y² − (dxz + dyz)/2 − dz² is 0.00, with z along the axis of Vzz; Au2's d orbitals hold 9.85 electrons, and dxy + dx²−y² − (dxz + dyz)/2 − dz² is −0.01, with z along the axis of Vzz. These counts move charge from anions to cations, so they compare only between sites with like neighbours, and to about 0.03 electron. A positive imbalance makes Vzz more positive, but uneven p orbitals, which aren't counted, often outweigh it.", "The gradient at Au1 and Au2 is less sure than the known error says. Those of linear gold(I) were 11 to 38% too small, and those of square-planar gold(III) up to 1.9 mm/s off, most of all where the measured one is near zero.", "At Mg1 and Mg2, a coarser mesh of k-points may change the gradient by up to a quarter, or by 0.04 × 10²¹ V/m² where it is small.", "The remaining notes are on the crystal's structure and ground state.", "The crystal lies 14 meV per atom above another structure of this formula, a measured one (COD 1510233) in space group Pnma."]}, "run_times": {"this_property": ["r²SCAN single point with electric field gradients (9 atoms, 3,024 k-points): 88 s on 4 vCPUs (Intel Xeon).", "r²SCAN single point with electric field gradients on a coarser k-mesh as a check (9 atoms, 1,296 k-points): 82 s on 4 vCPUs (Intel Xeon).", "r²SCAN single point (9 atoms, 637 k-points): 34 s on 4 vCPUs (AMD EPYC).", "Together these used 14 vCPU-minutes."]}}